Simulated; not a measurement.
{"formula": "CaIrZn2", "space_group": "Cmcm", "property": "Bader charges", "method": {"name": "r²SCAN, with Bader's analysis of the density", "program": "our DFT code", "known_error": "In our tests on over 100 crystals, our DFT code's and VASP's mean charges of an element differed by 0.01 e in the median, and by about 0.3 e at most, in perchlorates, where our DFT code's match a calculation with all the electrons."}, "notes": ["A Bader charge is not an oxidation state: in a salt it's usually smaller, and in an alloy it also counts how the atoms share the space.", "Our own script averages the atoms' charges, and gives any maximum of the density on a bond between two like atoms of a non-metal or metalloid to those atoms.", "Electrons between the atoms, as in an electride, count as an atom's unless the density has a maximum there.", "The values leave out spin–orbit coupling."], "caution": "The crystal's structure or ground state is in some doubt; see the notes after the results.", "values": {"mean_charges_e": {"Ca": 1.39, "Ir": -1.46, "Zn": 0.04}, "mean_basin_volumes_Å3": {"Ca": 13.9, "Ir": 26.4, "Zn": 17.7}}, "structure": {"cell": {"a": 4.176, "b": 10.26, "c": 7.055}, "sites": [["Ca", "4c", 0, 0.066, 0.25], ["Ir", "4c", 0, 0.7827, 0.25], ["Zn", "8f", 0, 0.345, 0.0602]], "relaxed_in": "r²SCAN", "starting_structure": "a calculated one from the Open Quantum Materials Database"}, "ground_state": {"method": "r²SCAN", "program": "our DFT code", "energy_above_hull_meV_per_atom": 66, "magnetic_order": "none"}, "notes_on_the_results": {"notes": ["The remaining notes are on the crystal's structure and ground state.", "The crystal lies 66 meV per atom above another structure of this formula, one built by analogy with a form of CaIrGa₂, in space group Pnma."]}, "run_times": {"this_property": ["Our DFT code, r²SCAN single point with Bader charges (8 atoms, 576 k-points): 32 s on 4 vCPUs (AMD EPYC)."]}}